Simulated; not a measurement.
{"formula": "C10H12S3", "space_group": "C2/m", "property": "Bader charges", "method": {"name": "r²SCAN+rVV10, with Bader's analysis of the density", "program": "our DFT code", "known_error": "In our tests on over 100 crystals, our DFT code's and VASP's mean charges of an element differed by 0.01 e in the median, and by about 0.3 e at most, in perchlorates, where our DFT code's match a calculation with all the electrons."}, "notes": ["Sites are numbered by element in the order of the structure's list, and are given only where an element's atoms differ by 0.05 e or more.", "A Bader charge is not an oxidation state: in a salt it's usually smaller, and in an alloy it also counts how the atoms share the space.", "Our own script averages the atoms' charges, and gives any maximum of the density on a bond between two like atoms of a non-metal or metalloid to those atoms.", "The remaining notes are on the crystal's structure and ground state.", "In a crystal of molecules, the gap in r²SCAN+rVV10 was typically 35 to 45% narrower than by G₀W₀ in our tests."], "structure": {"cell": {"a": 14.017, "b": 11.135, "c": 7.898, "beta": 125.35}, "sites": [["C", "4i", 0.1384, 0, 0.2652], ["C", "4i", 0.3329, 0, 0.2435], ["C", "8j", 0.1299, 0.2171, 0.2508], ["C", "8j", 0.156, 0.3371, 0.2017], ["C", "8j", 0.1741, 0.1112, 0.2314], ["C", "8j", 0.2434, 0.3881, 0.8325], ["H", "4i", 0.3895, 0, 0.19], ["H", "4i", 0.3903, 0, 0.4136], ["H", "8j", 0.1076, 0.4072, 0.2174], ["H", "8j", 0.1318, 0.3378, 0.0428], ["H", "8j", 0.1889, 0.3075, 0.7715], ["H", "8j", 0.2057, 0.1172, -0.0025], ["H", "8j", 0.2494, 0.3579, 0.3059], ["S", "4i", 0.0428, 0, 0.3405], ["S", "8j", 0.0402, 0.21, 0.3294]], "relaxed_in": "r²SCAN+rVV10", "starting_structure": "a measured one from the Crystallography Open Database"}, "values": {"mean_charges_e": {"C": -0.05, "H": 0.03, "S": 0.06}, "charges_of_unlike_sites_e": {"C1": -0.2, "C2": 0.04, "C3": -0.23, "C4": -0.02, "C5": 0.05, "C6": 0.02, "H1": 0.0, "H2": 0.01, "H3": 0.02, "H4": 0.05, "H5": 0.03, "H6": 0.02, "H7": 0.06, "S1": 0.21, "S2": -0.01}, "mean_basin_volumes_Å3": {"C": 9.3, "H": 6.7, "S": 25.3}}, "ground_state": {"method": "r²SCAN+rVV10", "program": "our DFT code", "energy_above_hull_meV_per_atom": 96, "magnetic_order": "none"}, "notes_on_the_results": {"notes": ["The remaining notes are on the crystal's structure and ground state.", "Its volume ends 6% smaller than in the measured structure from which it began. The calculation leaves out thermal and zero-point expansion."]}, "run_times": {"this_property": ["Our DFT code, r²SCAN+rVV10 single point with Bader charges (50 atoms, 105 k-points): 20 s on 16 vCPUs (AMD EPYC)."]}}